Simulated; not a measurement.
{"formula": "Sc6WO12", "space_group": "R-3", "property": "quasiparticle band gap", "method": {"name": "G₀W₀ from r²SCAN, without phonons or spin–orbit coupling, but for the values that name the coupling", "program": "dft", "known_error": "In our tests on 47 oxides of early transition metals, G₀W₀ from r²SCAN was nearly always too wide: by 0.3 eV on average against ten band gaps, and by 1.2 against 37 edges of absorption. With Ti, V or Cr that is probably partly because our basis is incomplete."}, "notes": ["For the gap with spin–orbit coupling, each band edge is moved as the coupling moves it in r²SCAN.", "Excitons absorb light below this gap: by some tens of meV in a covalent semiconductor, by up to several tenths of an eV in an oxide, and by 1 to 4 eV where molecular ions or separate groups, such as NO₂⁻ or VO₄³⁻, hold them.", "The DFT code gives the quasiparticle levels, and our own scripts extrapolate them in plane waves and k-points and interpolate them onto a denser mesh of k-points.", "Coordinates of k are in the reciprocal axes of the conventional cell."], "caution": "Some of these results are doubtful; see the notes after them.", "values": {"band_gap_eV": 5.06, "gap_type": "indirect", "valence_top_at": "zone-boundary point k = (0, 1, 0.5)", "conduction_bottom_at": "near k = (0, 0, 1.02)", "least_direct_gap_eV": 5.15, "least_direct_gap_at": "zone-boundary point k = (0, 1, 0.5)", "numerical_error_eV": 0.06, "quasiparticle_weight_at_valence_top": 0.75, "quasiparticle_weight_at_conduction_bottom": 0.78, "gap_between_the_same_states_in_r²SCAN_eV": 3.7, "gap_between_the_same_states_with_bare_exchange_eV": 14.1, "band_gap_with_spin_orbit_eV": 4.99, "least_direct_gap_with_spin_orbit_eV": 5.07}, "structure": {"cell": {"a": 9.242, "c": 8.728}, "sites": [["Sc", "18f", 0.0331, 0.2498, 0.639], ["W", "3a", 0, 0, 0], ["O", "18f", 0.0243, 0.1848, 0.8796], ["O", "18f", 0.0242, 0.2169, 0.3945]], "relaxed_in": "r²SCAN", "starting_structure": "a calculated one from the Materials Cloud three-dimensional crystals database, as copied in the data set Massive Atomic Diversity"}, "ground_state": {"method": "r²SCAN", "program": "dft", "energy_above_hull_meV_per_atom": 0, "band_gap_eV": 3.63, "band_gap_with_spin_orbit_eV": 3.56, "magnetic_order": "none"}, "notes_on_the_results": {"notes": ["In r²SCAN the valence-band top is at Γ, where G₀W₀'s band is too near its own top to tell which is higher.", "On 32 k-points, with the screening and the empty bands cut off at 100 eV, G₀W₀'s gap is an unconverged 4.93 eV. Extrapolating the mesh, from 16 and 32 points, changes that by 0.00 eV. Extrapolating the basis, by runs with harder PAW files and cutoffs of up to 260 eV on a coarser mesh, and by a remainder that is fitted to higher cutoffs in small cells, changes it by +0.13 eV. An edge lies between the mesh's points, where the correction is interpolated. The numerical error is about ±0.06 eV, mostly from the basis."]}, "run_times": {"this_property": ["G₀W₀@r²SCAN quasiparticle energies with their ground state, 4 runs (19 atoms): from 12 s (4 k-points, 565 bands, 100 eV screening cutoff) to 46 s (4 k-points, 1,119 bands, 165 eV screening cutoff) on 4 vCPUs (AMD EPYC), summing to 2.1 min.", "G₀W₀@r²SCAN quasiparticle energies with their ground state, 2 runs (19 atoms): 28 s (4 k-points, 2,132 bands, 260 eV screening cutoff) and 40 s (32 k-points, 565 bands, 100 eV screening cutoff) on 16 vCPUs (AMD EPYC).", "r²SCAN single point with band energies, 2 runs (19 atoms, 54 k-points): 13 s (bands at 6 k-points) and 13 s (bands at 3 k-points) on 4 vCPUs (AMD EPYC).", "r²SCAN+SOC single point with band energies (19 atoms, 54 k-points, with a search for the band edges over many further k-points): 15 s on 16 vCPUs (AMD EPYC).", "Together these used 32 vCPU-minutes."]}}